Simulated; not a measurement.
{"formula": "BaSrCa2Te4", "space_group": "P2/m", "property": "orbital make-up of the electronic states", "method": {"name": "r²SCAN+rVV10, with Löwdin's projections of the states", "program": "our DFT code", "known_error": "In our tests on 61 crystals, our DFT code and VASP agreed within 0.05 eV on a centre and 1 point on a share nine times in ten, but another choice of orbitals often changes a share by 10 to 60% of itself, and typically moves a centre by 0.1 eV, or by 0.3 for an early metal's d and 0.7 for a metal's p."}, "notes": ["Our DFT code projects the states on free atoms' orbitals, made orthogonal by Löwdin's method, and our own script averages over energy, so counts and shares are approximate.", "A shell's centre is the mean energy of the middle 80% of its filled states, over all its element's atoms, and its marks are the means around their 10% and 90% points. Its count includes its share of the bonds, so a formally empty shell has one too.", "Energies are from the valence-band top, and states are counted down to −17 eV. A shell may have gaps between its marks, so its centre is a mean and needn't be a level. Weight in a distant band can pull a mark far out, and the centre too.", "The shares of the highest filled and the lowest empty state are means over any states that are degenerate with them. Those within 0.3 eV can differ, since a flatter band nearby can outweigh that state.", "The rest of the states lies in shells that aren't named, such as most elements' outer s, or in no orbital, as between the atoms. Most metals' empty p shells aren't projected on, so their neighbours' counts and shares take in part of that weight.", "The empty d shells of Ba, Sr and Ca are projected on for the shares, and not for the counts.", "The d shells of Ba, Sr and Ca are wide enough to take in part of the neighbours' states, so their weight in the filled states can be too high.", "These states are calculated without spin–orbit coupling, which would split Ba 5p and Te 5p.", "The remaining notes are on the crystal's structure and ground state.", "The gap in r²SCAN+rVV10 is typically 20 to 30% too narrow, by our tests.", "With spin–orbit coupling a gap in r²SCAN+rVV10 is usually too narrow, so it needn't be nearer the real one than the gap without."], "values": {"filled_shells": {"Ba 5p": {"electrons_per_atom": 6.0, "centre_eV": -12.68, "lower_mark_eV": -12.8, "upper_mark_eV": -11.9}, "Te 5s": {"electrons_per_atom": 1.8, "centre_eV": -9.8, "lower_mark_eV": -10.1, "upper_mark_eV": -9.6}, "Te 5p": {"electrons_per_atom": 5.4, "centre_eV": -1.41, "lower_mark_eV": -2.4, "upper_mark_eV": -0.7}}, "shares_within_0.3_eV_of_the_valence_band_top_percent": {"Te 5p": 93, "Ca 3d": 2, "Ba 5d": 2, "Sr 4d": 1, "the rest": 2}, "shares_within_0.3_eV_of_the_conduction_band_bottom_percent": {"Ca 3d": 35, "Ba 5d": 34, "Sr 4d": 24, "Te 5p": 3, "the rest": 5}, "shares_of_the_highest_filled_state_percent": {"Te 5p": 98, "the rest": 2}, "shares_of_the_lowest_empty_state_percent": {"Ca 3d": 35, "Ba 5d": 34, "Sr 4d": 26, "Te 5p": 1, "the rest": 4}}, "structure": {"cell": {"a": 8.077, "b": 4.66, "c": 8.091, "beta": 109.4}, "sites": [["Ba", "1a", 0, 0, 0], ["Sr", "1e", 0.5, 0.5, 0], ["Ca", "1f", 0, 0.5, 0.5], ["Ca", "1g", 0.5, 0, 0.5], ["Te", "2m", 0.2503, 0, 0.7331], ["Te", "2n", 0.2632, 0.5, 0.2716]], "relaxed_in": "r²SCAN+rVV10", "starting_structure": "a calculated one from the Alexandria database"}, "ground_state": {"method": "r²SCAN+rVV10", "program": "our DFT code", "energy_above_hull_meV_per_atom": 22, "magnetic_order": "none"}, "notes_on_the_results": {"notes": ["The highest energy at which Ba 5p holds most of the states is −12.50 eV, and the next band begins 2.05 eV above that."]}, "run_times": {"this_property": ["Our DFT code, r²SCAN+rVV10 single point with density of states, 2 runs (8 atoms, 96 k-points, 768-point k-mesh for the density of states): 29 to 73 s each on 16 vCPUs.", "Of these, the runs added for the analysis of the shells (methods run: r²SCAN+rVV10) used 7.7 vCPU-minutes.", "Of these, the runs added for the analysis of the band edges (methods run: r²SCAN+rVV10) used 19 vCPU-minutes.", "A calculation may also rest on runs that weren't added for it."]}}